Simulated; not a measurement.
{"formula": "Rb2KNiF6", "space_group": "I4/mmm", "property": "Bader charges", "method": {"name": "r²SCAN+U (U = 2.4 eV on Ni), with Bader's analysis of the density", "program": "our DFT code", "known_error": "In our tests on over 100 crystals, our DFT code's and VASP's mean charges of an element differed by 0.01 e in the median, and by about 0.3 e at most, in perchlorates, where our DFT code's match a calculation with all the electrons."}, "notes": ["Sites are numbered by element in the order of the structure's list, and are given only where an element's atoms differ by 0.05 e or more.", "A Bader charge is not an oxidation state: in a salt it's usually smaller, and in an alloy it also counts how the atoms share the space.", "Our own script averages the atoms' charges, and gives any maximum of the density on a bond between two like atoms of a non-metal or metalloid to those atoms.", "The remaining notes are on the crystal's structure and ground state.", "In our tests on five chlorides and bromides, the gap in r²SCAN with a U was up to 1.5 eV too narrow. We have tested no fluoride, whose gap may be several eV too narrow.", "r²SCAN+U can choose the wrong magnetic order, or give one to a crystal that really has none.", "With a U, an order of the d orbitals can distort a crystal far more than it really does."], "caution": "The crystal's structure or ground state is in some doubt; see the notes after the results.", "structure": {"cell": {"a": 6.234, "c": 8.538}, "sites": [["Rb", "4d", 0, 0.5, 0.25], ["K", "2a", 0, 0, 0], ["Ni", "2b", 0, 0, 0.5], ["F", "4e", 0, 0, 0.2912], ["F", "8h", 0.2823, 0.2823, 0]], "relaxed_in": "r²SCAN+U (U = 2.4 eV on Ni)", "starting_structure": "a calculated one from the Materials Project"}, "values": {"mean_charges_e": {"Rb": 0.91, "K": 0.89, "Ni": 1.74, "F": -0.74}, "charges_of_unlike_sites_e": {"F1": -0.69, "F2": -0.77}, "mean_basin_volumes_Å3": {"Rb": 25.9, "K": 17.0, "Ni": 6.9, "F": 15.0}}, "ground_state": {"method": "r²SCAN+U", "program": "our DFT code", "energy_above_hull_meV_per_atom": 0, "magnetic_order": "ferromagnetic", "kind_of_order_is_decided_in_this_method": false}, "notes_on_the_results": {"notes": ["The remaining notes are on the crystal's structure and ground state.", "The crystal's relaxation began in space group Fm-3m with 10 atoms in the primitive cell, and didn't keep that symmetry.", "The magnetic order is undecided, since the lowest states are too close to rank with confidence."]}, "run_times": {"this_property": ["Our DFT code, r²SCAN+U single point with Bader charges (10 atoms, 6×6×6 k-mesh, spin-polarised): 30 s on 4 vCPUs (AMD EPYC)."]}}